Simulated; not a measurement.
{"formula": "Cs2KRuOF5", "space_group": "I4mm", "property": "Mössbauer parameters", "of": {"nucleus": "99Ru"}, "method": {"name": "r²SCAN", "program": "dft", "known_error": "In our tests its isomer shifts missed 11 measured ones by 0.06 mm/s on average, of a range of 1.9."}, "notes": ["The parameters are for atoms at rest. Velocities are for the γ ray of 89.4 keV. The coupling is eQVzz, for the excited level's tabulated quadrupole moment Q of +231 mb (Stone, IAEA, INDC(NDS)-0833, 2021).", "The hyperfine field rests on the calculated magnetic order, leaves out its orbital and dipolar parts, which can be as large, and isn't given as a value. In our tests on two oxides, with parallel spins, it was 0.9 and 2.9 times the measured one.", "The isomer shift is against Ru metal, from the density at the nucleus by a straight line that is fitted to the measured shifts of 11 sites. Four of those are complex ions, which we calculated in salts of our own choice. We haven't compared this nucleus's calculated couplings with measured ones.", "The gradients are those of the magnetic state, whose order, uneven filling of the orbitals or slight distortion can give a site a gradient or an asymmetry that the structure's symmetry forbids.", "The gradient at Ru depends on how its open d shell is filled, which spin–orbit coupling, left out here, can change. In our tests on four salts of Fe with nearly degenerate d orbitals, the splittings were mostly 1.6 to 3 times too large.", "The remaining notes are on the crystal's structure and ground state.", "r²SCAN can choose the wrong magnetic order, or give one to a crystal that really has none."], "caution": "The crystal's structure or ground state is in some doubt; see the notes after the results.", "values": {"sites": {"Ru": {"isomer_shift_mm_per_s": -0.45, "quadrupole_coupling_mm_per_s": 0.46, "Vzz_1e21_V_per_m2": 5.91, "asymmetry": 0.0, "Vzz_axis": "along c (towards a neighbouring O)", "contact_hyperfine_field_T": null}}}, "structure": {"cell": {"a": 6.453, "c": 9.023}, "sites": [["Cs", "4b", 0, 0.5, 0], ["K", "2a", 0, 0, 0.2486], ["Ru", "2a", 0, 0, 0.7605], ["O", "2a", 0, 0, 0.9569], ["F", "2a", 0, 0, 0.5328], ["F", "8c", 0.2196, 0.2196, 0.7487]], "relaxed_in": "r²SCAN", "starting_structure": "a calculated one from the Open Quantum Materials Database"}, "ground_state": {"method": "r²SCAN", "program": "dft", "energy_above_hull_meV_per_atom": 0, "magnetic_order": "antiferromagnetic"}, "notes_on_the_results": {"notes": ["At Ru the calculation gives a contact hyperfine field of size 33.9 T.", "By Löwdin's projections, Ru's d orbitals hold 6.10 electrons, and dxy + dx²−y² − (dxz + dyz)/2 − dz² is +0.43, with z along the axis of Vzz. These counts move charge from anions to cations, so they compare only between sites with like neighbours, and to about 0.03 electron. A positive imbalance makes Vzz more positive, but uneven p orbitals, which aren't counted, often outweigh it.", "The remaining notes are on the crystal's structure and ground state.", "Without a U, the gap in r²SCAN of a compound with moments on an open d shell can be several times too narrow.", "The ground state leaves out spin–orbit coupling, which is strong on Ru, and can change or remove the moments, and with them the order and any gap."]}, "run_times": {"this_property": ["r²SCAN single point with electric field gradients (20 atoms, 96 k-points, spin-polarised): 49 s on 16 vCPUs (Intel Xeon).", "r²SCAN single point (20 atoms, 96 k-points, spin-polarised): 36 s on 16 vCPUs (AMD EPYC).", "Together these used 23 vCPU-minutes."]}}